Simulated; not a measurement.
{"material": "amorphous SiO₂/largely crystalline HfO₂ with an oxide layer of Pr, at 3.6×10¹⁴ cations/cm²", "family": "thinner and thicker dipole layers between amorphous silica and largely crystalline hafnia", "design": {"dopant": "Pr", "codopant": null, "share": 50, "cations": 4}, "added_cations_1e14_per_cm2": {"Pr": 3.63}, "method": "Learned potentials made this structure. NEP89 quenched the two films, and PET-MAD relaxed them, and then, with every mass set to 25 u, melted the middle of the stack at 5000 K, held it at 3200 K for 4.5 ps, cooled it to 1400 K in 9 ps and then to 100 K, and relaxed it. r²SCAN in our DFT code at 500 eV (PAW, Γ point, dipole correction) then relaxed it for up to 12 steps, towards 0.12 eV/Å. Atoms tagged 0 stayed where the potentials put them, and those tagged 2 moved as one body. The undoped stacks' and crystalline oxides' values were calculated beforehand in our DFT code, with the same PAW files. A threshold shift is the vacuum step of a blank, which is the same stack with a layer of HfO₂, less this stack's. The learned potential is poor for open 4f shells, so it melted La in place of Pr, and only the DFT relaxation tells the two apart. There Pr is trivalent, with its 4f electrons held in the core, so their levels are left out of the gap. The blank's layer has as many cations as this one. What HSE06 adds to the blank is taken from a blank with eight. No cell was tested for whether bonds still join the silica to the hafnia.", "check_against_measurements": "At this dose the method failed its check. With La, Al and Y, mean shifts from the blank were 0.165 V off, where predicting no shift gives 0.166, though the three came out in the measured order. From the stack with no layer, which wasn't the check's zero, they were 0.05 V off. The measured values were interpolated or scaled from other doses, and the other elements and quantities are unchecked at this one. No measured shift was compared for Pr.", "limits": "There is no silicon channel, gate metal or fixed charge, and the layer was put at the interface by hand. The potentials have no explicit long-range electrostatics. PET-MAD's energies favour large dipoles more than r²SCAN's do, so it probably exaggerates differences between layers. The slab's free faces can set its gap. The melt's height is fixed by an assumed volume for each oxide, which the added thickness mostly repeats.", "note": "This is one small glass. Its step scatters from glass to glass by 0.6 to 1.2 V, depending on the layer, so only the mean of many is a prediction. A state's shares are as our DFT code divides it among the atoms, and another division would give other shares.", "caution": "Some of these results are doubtful; see the notes after them.", "zero_of_the_shifts": "The blank only adds HfO₂ to HfO₂, which should shift nothing, yet its vacuum step lies 0.21 ± 0.05 V from that of the stack with no layer, for an unknown cause. So the zero of these shifts is unsure by about that much, and those from the blank were mostly more negative than the measured ones.", "threshold_shift_of_all_cells_V": {"mean": -0.309, "standard_error": 0.072, "cells": 127, "mean_from_the_stack_with_no_layer": -0.095}, "r2SCAN": {"vacuum_step_hafnia_less_silica_eV": -0.942, "slab_gap_eV": 4.485, "highest_filled_state_shares": {"O": 0.95, "Si": 0.0, "Hf": 0.04, "Pr": 0.01}, "lowest_empty_state_shares": {"O": 0.42, "Si": 0.0, "Hf": 0.53, "Pr": 0.05}, "threshold_shift_V": -0.045, "largest_force_left_eV_per_angstrom": 0.146, "dopants": {"Pr": {"effective_coordination_number": 5.79, "oxygen_bond_angstrom": 2.417, "share_of_its_oxygens_on_Si": 0.42, "share_of_its_oxygens_on_Hf": 0.79}}, "Si_O_Si_bridges": 44, "oxygens_on_one_Si": 8, "O_O_bonds": 0}, "structure_from_the_learned_potentials": {"cell_angstrom": [10.5, 10.5, 28.0], "elements": "O O Si O O O O O O Si Si O Si Si Si O O O Si O O O Si O O O Si Si O O Si O O O Si O Si O O Si O O O O O Si O Si O Si Si O O Si Si Si O O O O O Si O O O O Si Si O O O O Hf Hf O Hf O O Hf O Hf O O Hf Hf O Hf O Hf O O O O O O Hf O O O O O Hf O Hf O O Hf Hf O O Hf O O O O O O O O O Hf O O O O Hf O O Hf Hf Hf O O Hf O Hf Hf O O O O O Hf O O O Pr O O O Pr O Pr Pr", "tags": "1000010001111101010001000001111010010001110111011001110010010001001010101112121211112221212222111111221111212121222121221211221211112222222211221111111111", "positions_angstrom": [[5.267, 4.501, 10.306], [2.27, 1.735, 8.524], [4.449, 5.534, 6.326], [8.019, 7.15, 5.334], [8.524, 3.012, 6.558], [1.178, 4.371, 10.319], [5.318, 6.712, 5.585], [0.569, 9.319, 8.774], [6.514, 10.289, 7.824], [2.86, 0.749, 9.665], [3.236, 7.258, 11.942], [5.93, 8.842, 9.98], [9.89, 5.697, 12.161], [0.964, 1.354, 11.688], [6.81, 8.898, 8.641], [0.457, 5.518, 13.373], [5.598, 1.404, 5.961], [8.344, 9.023, 9.251], [6.651, 0.181, 6.226], [6.735, 7.722, 7.531], [9.37, 0.597, 7.977], [1.772, 0.31, 10.782], [8.494, 4.187, 7.671], [1.124, 5.967, 8.449], [9.398, 8.479, 7.025], [2.342, 7.92, 7.303], [1.857, 1.486, 6.936], [10.22, 3.612, 10.217], [3.984, 1.584, 10.475], [6.436, 4.81, 12.794], [0.76, 0.262, 14.457], [7.057, 4.287, 8.371], [8.638, 6.45, 12.848], [2.818, 5.676, 6.232], [5.484, 4.293, 8.716], [4.35, 3.406, 12.49], [4.62, 2.615, 6.459], [8.17, 0.663, 5.789], [8.886, 5.684, 7.255], [5.916, 8.566, 11.586], [2.132, 2.337, 12.315], [6.44, 7.048, 11.778], [1.88, 10.378, 6.704], [4.051, 5.901, 12.341], [9.335, 4.363, 11.377], [1.268, 5.991, 10.051], [4.791, 5.529, 7.921], [5.07, 4.718, 11.903], [6.618, 9.422, 12.746], [1.972, 9.331, 7.937], [1.638, 6.504, 6.983], [0.268, 0.64, 12.912], [1.321, 7.704, 16.634], [7.051, 6.288, 13.079], [9.27, 1.555, 6.654], [6.573, 7.714, 5.912], [4.301, 8.504, 11.911], [0.367, 1.914, 6.377], [4.869, 4.063, 5.726], [2.258, 0.708, 14.873], [4.868, 2.918, 8.06], [9.285, 6.987, 6.372], [3.149, 9.836, 8.929], [0.029, 6.596, 10.932], [9.59, 3.572, 8.699], [6.321, 9.27, 5.439], [3.749, 1.987, 12.042], [9.541, 9.507, 8.281], [10.407, 2.103, 10.737], [3.066, 2.214, 6.139], [2.576, 6.826, 10.501], [0.346, 6.641, 5.981], [4.695, 4.025, 18.557], [8.128, 3.961, 18.471], [9.971, 0.1, 19.02], [2.988, 0.398, 21.129], [7.071, 7.939, 17.718], [8.237, 9.49, 20.65], [2.841, 1.359, 17.091], [6.486, 7.084, 22.664], [10.005, 1.346, 17.268], [1.091, 5.191, 17.012], [6.641, 0.238, 15.193], [6.713, 1.104, 17.027], [9.987, 5.645, 21.14], [2.983, 4.271, 22.614], [8.241, 2.981, 22.237], [3.672, 2.839, 15.972], [4.739, 8.232, 22.234], [9.567, 7.194, 15.411], [1.239, 6.762, 20.848], [4.736, 1.516, 20.844], [4.738, 6.764, 20.846], [2.985, 9.522, 22.597], [2.599, 6.01, 15.105], [1.018, 7.217, 14.564], [9.916, 5.324, 19.003], [0.411, 9.178, 14.43], [8.45, 10.313, 16.946], [8.177, 5.37, 16.98], [9.986, 7.084, 22.663], [2.988, 5.645, 21.14], [4.664, 0.402, 16.852], [1.19, 3.882, 18.548], [10.0, 0.953, 15.216], [1.107, 2.601, 16.829], [6.487, 5.648, 21.137], [1.301, 9.183, 18.522], [9.991, 1.831, 22.657], [8.26, 2.448, 16.945], [8.238, 8.235, 22.235], [6.219, 2.774, 18.252], [8.242, 4.24, 20.657], [1.242, 1.515, 20.838], [1.233, 9.487, 20.65], [6.698, 0.083, 18.874], [6.49, 9.527, 22.606], [2.891, 0.086, 18.965], [4.743, 9.488, 20.651], [9.992, 4.274, 22.615], [8.351, 9.238, 18.615], [2.988, 1.828, 22.664], [6.453, 5.279, 19.012], [2.841, 7.91, 18.601], [4.733, 4.238, 20.658], [4.737, 2.981, 22.239], [9.942, 2.832, 18.759], [6.488, 4.274, 22.608], [2.973, 6.484, 17.087], [6.362, 6.434, 16.583], [10.009, 6.473, 17.225], [2.966, 5.327, 18.908], [8.236, 6.764, 20.846], [9.989, 0.396, 21.131], [6.487, 1.834, 22.66], [1.238, 8.231, 22.235], [6.487, 0.398, 21.132], [2.99, 7.082, 22.666], [9.987, 9.525, 22.605], [8.239, 1.515, 20.844], [9.983, 8.035, 18.503], [3.011, 2.783, 18.61], [1.24, 2.98, 22.236], [1.238, 4.236, 20.655], [6.696, 6.822, 14.587], [4.626, 7.68, 16.488], [2.217, 3.722, 14.71], [4.346, 0.877, 12.966], [4.79, 5.209, 16.924], [1.186, 0.028, 17.095], [4.613, 9.872, 14.426], [2.19, 7.78, 13.017], [4.792, 9.088, 18.385], [8.436, 9.405, 14.601]]}, "structure_after_r2SCAN": {"cell_angstrom": [10.5, 10.5, 28.0], "elements": "O O Si O O O O O O Si Si O Si Si Si O O O Si O O O Si O O O Si Si O O Si O O O Si O Si O O Si O O O O O Si O Si O Si Si O O Si Si Si O O O O O Si O O O O Si Si O O O O Hf Hf O Hf O O Hf O Hf O O Hf Hf O Hf O Hf O O O O O O Hf O O O O O Hf O Hf O O Hf Hf O O Hf O O O O O O O O O Hf O O O O Hf O O Hf Hf Hf O O Hf O Hf Hf O O O O O Hf O O O Pr O O O Pr O Pr Pr", "tags": "1000010001111101010001000001111010010001110111011001110010010001001010101112121211112221212222111111221111212121222121221211221211112222222211221111111111", "positions_angstrom": [[5.176, 4.342, 10.29], [2.27, 1.735, 8.524], [4.449, 5.534, 6.326], [8.019, 7.15, 5.334], [8.524, 3.012, 6.558], [1.032, 4.358, 10.378], [5.318, 6.712, 5.585], [0.569, 9.319, 8.774], [6.514, 10.289, 7.824], [2.797, 0.722, 9.674], [3.183, 6.99, 12.076], [5.829, 8.752, 9.893], [9.611, 5.707, 11.948], [0.84, 1.268, 11.709], [6.81, 8.898, 8.641], [0.182, 5.375, 13.095], [5.598, 1.404, 5.961], [8.334, 9.037, 9.255], [6.651, 0.181, 6.226], [6.735, 7.722, 7.531], [9.37, 0.597, 7.977], [1.637, 0.295, 10.724], [8.494, 4.187, 7.671], [1.124, 5.967, 8.449], [9.398, 8.479, 7.025], [2.342, 7.92, 7.303], [1.857, 1.486, 6.936], [10.096, 3.581, 10.236], [3.917, 1.447, 10.565], [6.41, 4.574, 12.703], [0.354, -0.267, 14.311], [7.057, 4.287, 8.371], [8.405, 6.503, 12.686], [2.818, 5.676, 6.232], [5.484, 4.293, 8.716], [4.399, 3.103, 12.538], [4.62, 2.615, 6.459], [8.17, 0.663, 5.789], [8.886, 5.684, 7.255], [5.805, 8.333, 11.457], [2.024, 2.197, 12.406], [6.209, 6.757, 11.534], [1.88, 10.378, 6.704], [3.968, 5.601, 12.358], [9.043, 4.378, 11.196], [1.127, 5.96, 10.054], [4.791, 5.529, 7.921], [4.996, 4.438, 11.892], [6.657, 9.099, 12.544], [1.972, 9.331, 7.937], [1.638, 6.504, 6.983], [0.108, 0.476, 12.863], [0.912, 7.033, 16.535], [6.842, 6.114, 12.89], [9.27, 1.555, 6.654], [6.573, 7.714, 5.912], [4.212, 8.265, 11.909], [0.367, 1.914, 6.377], [4.869, 4.063, 5.726], [1.827, 0.15, 14.874], [4.868, 2.918, 8.06], [9.285, 6.987, 6.372], [3.149, 9.836, 8.929], [-0.208, 6.606, 10.752], [9.59, 3.572, 8.699], [6.321, 9.27, 5.439], [3.647, 1.753, 12.147], [9.541, 9.507, 8.281], [10.281, 2.109, 10.843], [3.066, 2.214, 6.139], [2.39, 6.734, 10.68], [0.346, 6.641, 5.981], [4.067, 3.148, 18.285], [7.508, 3.175, 18.304], [9.407, -0.783, 18.875], [2.394, -0.542, 20.972], [6.448, 7.148, 17.618], [7.644, 8.549, 20.494], [2.264, 0.56, 17.168], [5.893, 6.144, 22.507], [9.437, 0.536, 17.163], [0.523, 4.399, 16.795], [6.085, -0.551, 15.115], [6.175, 0.305, 16.905], [9.394, 4.705, 20.984], [2.39, 3.331, 22.457], [7.647, 2.041, 22.08], [3.211, 2.336, 16.401], [4.145, 7.292, 22.078], [9.218, 6.592, 15.266], [0.645, 5.821, 20.691], [4.142, 0.576, 20.687], [4.144, 5.823, 20.689], [2.392, 8.582, 22.44], [2.119, 5.267, 15.013], [0.723, 6.748, 14.499], [9.325, 4.466, 18.802], [0.06, 8.657, 14.058], [7.929, 9.518, 16.806], [7.572, 4.662, 16.765], [9.392, 6.143, 22.506], [2.394, 4.704, 20.984], [4.067, -0.333, 16.725], [0.583, 3.081, 18.414], [9.511, 0.238, 15.076], [0.57, 1.813, 16.72], [5.893, 4.708, 20.981], [0.744, 8.3, 18.354], [9.398, 0.891, 22.5], [7.702, 1.66, 16.792], [7.644, 7.295, 22.078], [5.638, 1.93, 18.094], [7.649, 3.3, 20.501], [0.648, 0.575, 20.682], [0.639, 8.547, 20.493], [6.14, -0.77, 18.723], [5.896, 8.587, 22.45], [2.326, -0.794, 18.813], [4.149, 8.548, 20.494], [9.399, 3.333, 22.458], [7.803, 8.403, 18.463], [2.394, 0.888, 22.507], [5.892, 4.338, 18.902], [2.337, 7.065, 18.531], [4.14, 3.297, 20.501], [4.143, 2.04, 22.082], [9.369, 1.973, 18.63], [5.894, 3.334, 22.452], [2.505, 5.721, 16.987], [5.817, 5.846, 16.283], [9.417, 5.629, 16.99], [2.374, 4.454, 18.697], [7.642, 5.824, 20.689], [9.396, -0.544, 20.974], [5.894, 0.894, 22.503], [0.644, 7.291, 22.078], [5.894, -0.542, 20.975], [2.396, 6.141, 22.51], [9.393, 8.585, 22.449], [7.645, 0.575, 20.687], [9.412, 7.174, 18.278], [2.329, 1.893, 18.71], [0.647, 2.04, 22.08], [0.644, 3.296, 20.498], [6.383, 6.616, 14.383], [4.071, 7.028, 16.245], [1.708, 3.018, 14.886], [4.03, 0.572, 13.084], [4.356, 4.612, 16.832], [0.622, -0.764, 16.983], [4.003, 9.316, 14.38], [2.357, 7.485, 13.364], [4.24, 8.329, 18.206], [8.033, 8.788, 14.43]]}, "notes_on_the_results": {"known_limit": "Where our DFT code holds a lanthanide's 4f shell in the core, it uses pslibrary's PAW files with an added f projector. That projector was set by agreement with VASP, so a repeat in VASP isn't wholly independent. "}, "run_times": ["melt and quench of 2 cells with the learned potential PET-MAD, 64 runs (154 atoms): 2,975 to 7,373 s each on 4 vCPUs (AMD EPYC, Intel Xeon).", "r²SCAN relaxation in our DFT code, 128 runs (154 atoms): 126 to 710 s each on 16 vCPUs (AMD EPYC, Intel Xeon).", "HSE06 single point in our DFT code, 4 runs (154 atoms): 412 to 942 s each on 16 vCPUs (AMD EPYC, Intel Xeon)."]}